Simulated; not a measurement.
{"formula": "Ba2SiTe2S2", "space_group": "P2_1/m", "property": "Bader charges", "method": {"name": "r²SCAN+rVV10, with Bader's analysis of the density", "program": "our DFT code", "known_error": "In our tests on over 100 crystals, our DFT code's and VASP's mean charges of an element differed by 0.01 e in the median, and by about 0.3 e at most, in perchlorates, where our DFT code's match a calculation with all the electrons."}, "notes": ["A Bader charge is not an oxidation state: in a salt it's usually smaller, and in an alloy it also counts how the atoms share the space.", "Our own script averages the atoms' charges, and gives any maximum of the density on a bond between two like atoms of a non-metal or metalloid to those atoms.", "The values leave out spin–orbit coupling.", "The remaining notes are on the crystal's structure and ground state.", "The gap in r²SCAN+rVV10 is typically 20 to 30% too narrow, by our tests.", "With spin–orbit coupling a gap in r²SCAN+rVV10 is usually too narrow, so it needn't be nearer the real one than the gap without."], "values": {"mean_charges_e": {"Ba": 1.47, "Si": 1.88, "Te": -0.99, "S": -1.42}, "mean_basin_volumes_Å3": {"Ba": 27.3, "Si": 10.0, "Te": 46.7, "S": 30.9}}, "structure": {"cell": {"a": 7.223, "b": 6.99, "c": 9.173, "beta": 108.55}, "sites": [["Ba", "2e", 0.2069, 0.25, 0.0474], ["Ba", "2e", 0.2251, 0.25, 0.5578], ["Si", "2e", 0.7971, 0.25, 0.2035], ["Te", "2e", 0.6079, 0.25, 0.3906], ["Te", "2e", 0.6268, 0.25, 0.9188], ["S", "4f", 0.0148, 0.5082, 0.7459]], "relaxed_in": "r²SCAN+rVV10", "starting_structure": "a calculated one from the Open Quantum Materials Database"}, "ground_state": {"method": "r²SCAN+rVV10", "program": "our DFT code", "energy_above_hull_meV_per_atom": 0, "magnetic_order": "none"}, "run_times": {"this_property": ["Our DFT code, r²SCAN+rVV10 single point with Bader charges (14 atoms, 100 k-points): 15 s on 16 vCPUs (AMD EPYC)."]}}